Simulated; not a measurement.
{"case": "Se in place of Ge at the interface of PdGe(001) on Ge(111)", "method": "The results below are calculated by density functional theory, and not measured. Each follows the name of its functional. The learned potential PET-MAD relaxed 263 starting structures. From its lowest, undistorted sites and displacements of the best, r²SCAN in our DFT code (PAW, 500 eV, Gaussian smearing of 0.1 eV) relaxed 29 to 0.02 eV/Å on a shifted 3×2 k-mesh, and gave the listed sites' values on 6×4. The slab has a dipole correction. Its two ends are held, at the distance that PET-MAD's relaxation or else the clean cell gave, unless r²SCAN's stress across it was over 0.3 GPa and so reset that. HSE06, also in our DFT code, ran on the whole cell at r²SCAN's structures. Its value is its difference from r²SCAN on 2×1, added to r²SCAN's. Taking that on 2×1 with another shift instead moves the energies and shifts that are given by up to 0.08 eV. For 3 of HSE06's sites our DFT code warned that a state with a gap or unpaired electrons might lie lower, which wasn't pursued. Band edges are the bulk crystal's in the same functional, placed in the cell by the potential at its atoms. A site has spin only where a moment is given. Nothing has spin–orbit coupling.", "check_against_measurements": "This method failed its check against measurements: r²SCAN missed 14 segregation and partition energies at silicides and germanides by 0.46 eV (root mean square), against 0.28 eV for guessing zero, though nearly all of those rest on one study each and about half weren't at equilibrium. Its shifts at the lowest site missed 22 measured changes in the effective barrier, mostly at unknown densities of dopant, by 0.26 eV, against 0.29 eV for guessing no change, and had the right sign for only 11 of the 15 that were 0.1 eV or more. No measurement tested the segregation energy from the semiconductor's interior, which site is lowest, the barriers themselves, or any value in HSE06 or at the lower density.", "numerical_checks": "In 24 cases at contacts, r²SCAN single points in VASP came within 0.08 eV of our DFT code's for one segregation energy each and any shift, and a finer k-mesh moved those by up to 0.04 eV. A longer search found no lower site for that energy but for a form of Se in Si that only a dense sheet can take. A slab thinner by a fifth moved four dopants' energies at one contact by up to 0.07 eV from the semiconductor's interior and 0.13 eV from the metal's.", "limits": "This is one ordered interface at 0 K, with one dopant atom in each cell. It has no steps, dislocations, vacancies, clusters or second phases, which can dominate a real sample, and nothing tests whether so much of the dopant would dissolve.", "interface": "Calculated figures here are r²SCAN's, unless another method is named. PdGe (MnP type, space group Pnma, with a = 5.78, b = 3.56 and c = 6.28 Å before straining) is laid with its (001) face on Ge(111), and its [1 0 0] direction along the semiconductor's [1 −1 0]. The semiconductor has r²SCAN's own lattice, and the contact is strained to fit it, by +4.2% along that direction and −2.3% across it. That leaves it under a mean tension of 1.7 GPa, which a relaxed film lacks. That stress lowers a dopant's energy inside the contact by about 0.05 eV for each 5 Å³ that it adds, and does the opposite for one that shrinks the crystal. This orientation was picked because it fits a small cell, and needn't be the one in which a real film grows. The Ge ends in a plane of 6 Ge. The next plane has 6 Ge, and the one over it 4 Pd. At the interface, 2 Ge lie off the contact's own sites, and are counted with it. The bonds from the semiconductor to the contact, up to 1.2 times the sum of the covalent radii, are 6 Ge–Ge of 2.43 to 2.52 Å. The slab has 30 Å of the semiconductor under 15 Å of the contact. The contact's far face is held on the strained crystal's sites, and is bare. Hydrogen closes every bond of the semiconductor's far face. The learned potential PET-MAD searched over where each crystal ends and how the two lie, with single atoms of Pd and Ge added or removed, and r²SCAN relaxed 10 of its lowest structures. The lowest of those was taken. Short anneals with that potential then found no lower arrangement of the same atoms. The search may have missed a lower structure, and kept only abrupt ones, so any mixing or further reaction of the two crystals is left out. The structure wasn't compared with a measured one.", "definitions": "The segregation energy is that of the cell with Se on the lowest site found at the interface, less that with it on the lowest found in one side's interior, both in place of Ge. It is negative where the dopant prefers the interface, which reaches from about 4.8 Å under the boundary to 4.1 Å over it. The boundary is the height at which Ge, below, meets PdGe. The energies in sites count from that lowest site at the interface. Every cell is neutral and has one dopant, so in an interior too the dopants form a sheet. Its carriers can pass to the other side, 1 to 2 nm away, so that reference isn't a bulk crystal's at a set Fermi level. The shift is the doped cell's barrier for electrons less the clean cell's, from the electrostatic potential at the deep atoms of each side, so that it includes any band bending in the first 1 to 2 nm. The barrier for holes changes by as much the other way. A barrier lies between the Fermi level and a band edge of bulk Ge, and is negative where the Fermi level is in that band. Se was also tried in place of Pd or as an interstitial, with DFT only where the potential put that near the lowest. Sites that replace different atoms are compared at the chemical potentials that the crystals Ge and PdGe set.", "warnings": ["HSE06 had a coarse k-mesh here, on which other contacts' shifts were up to about 0.1 eV off.", "There is no value at a lower density, so how far the results are from a lone dopant's is untested.", "Some of these results are doubtful; see the notes after them."], "dopant_density_in_1e14_per_cm2": 1.2, "segregation_energy_eV": {"from the interior of Ge": {"r2SCAN": -2.4, "HSE06": -2.43}, "from the interior of PdGe": {"r2SCAN": -1.36, "HSE06": -1.48}}, "electron_barrier_shift_eV": {"r2SCAN": 0.05, "HSE06": 0.06}, "lowest_site_at_the_interface": {"relaxed_in": "r2SCAN", "place": "the first atomic layer of PdGe", "sort": "in place of Ge", "height_over_the_boundary_A": 0.8, "neighbours": "1 Ge at 2.36 Å and 2 Pd at 2.57 Å", "replaces_atom": 135, "moved_off_that_site_A": 0.7}, "partition_energy_eV": {"inside PdGe less inside Ge": {"r2SCAN": -1.05, "HSE06": -0.95}}, "barriers_eV": {"r2SCAN": {"clean": {"for electrons": 0.23, "for holes": 0.12}, "doped": {"for electrons": 0.28, "for holes": 0.07}}, "HSE06": {"clean": {"for electrons": 0.46, "for holes": 0.29}, "doped": {"for electrons": 0.52, "for holes": 0.23}}}, "sites": [{"relaxed_in": "r2SCAN", "place": "the interior of Ge", "sort": "in place of Ge", "height_over_the_boundary_A": -15.1, "neighbours": "4 Ge at 2.62 to 2.65 Å", "replaces_atom": 47, "counts_as_the_interface": false, "energy_eV": {"r2SCAN": 2.4, "HSE06": 2.43}, "raises_the_upper_ends_levels_against_the_lowers_by_eV": {"r2SCAN": 0.47}}, {"relaxed_in": "r2SCAN", "place": "the sixth atomic layer of Ge", "sort": "in place of Ge", "height_over_the_boundary_A": -8.6, "neighbours": "4 Ge at 2.62 to 2.64 Å", "replaces_atom": 51, "counts_as_the_interface": false, "energy_eV": {"r2SCAN": 2.28}, "raises_the_upper_ends_levels_against_the_lowers_by_eV": {"r2SCAN": 0.4}}, {"relaxed_in": "r2SCAN", "place": "the third atomic layer of Ge", "sort": "in place of Ge", "height_over_the_boundary_A": -4.5, "neighbours": "3 Ge at 2.54 Å", "replaces_atom": 116, "largest_move_of_another_atom_A": 1.3, "counts_as_the_interface": true, "energy_eV": {"r2SCAN": 1.53, "HSE06": 1.36}, "electron_barrier_shift_eV": {"r2SCAN": -0.38, "HSE06": -0.5}}, {"relaxed_in": "r2SCAN", "place": "the first atomic layer of Ge", "sort": "in place of Ge", "height_over_the_boundary_A": -1.4, "neighbours": "4 Ge at 2.53 to 3.02 Å", "replaces_atom": 110, "counts_as_the_interface": true, "energy_eV": {"r2SCAN": 1.15}, "electron_barrier_shift_eV": {"r2SCAN": -0.21}}, {"relaxed_in": "r2SCAN", "place": "the first atomic layer of PdGe", "sort": "in place of Ge", "height_over_the_boundary_A": 0.7, "neighbours": "1 Ge at 2.37 Å and 4 Pd at 2.60 to 3.02 Å", "replaces_atom": 142, "moved_off_that_site_A": 0.4, "counts_as_the_interface": true, "energy_eV": {"r2SCAN": 0.67}, "electron_barrier_shift_eV": {"r2SCAN": 0.0}}, {"relaxed_in": "r2SCAN", "place": "the first atomic layer of PdGe", "sort": "in place of Ge", "height_over_the_boundary_A": 0.8, "neighbours": "1 Ge at 2.36 Å and 2 Pd at 2.57 Å", "replaces_atom": 135, "moved_off_that_site_A": 0.7, "counts_as_the_interface": true, "energy_eV": {"r2SCAN": 0.0, "HSE06": 0.0}, "electron_barrier_shift_eV": {"r2SCAN": 0.05, "HSE06": 0.06}}, {"relaxed_in": "r2SCAN", "place": "the first atomic layer of PdGe", "sort": "in place of Ge", "height_over_the_boundary_A": 1.1, "neighbours": "1 Ge at 2.46 Å and 4 Pd at 2.69 to 2.77 Å", "replaces_atom": 129, "counts_as_the_interface": true, "energy_eV": {"r2SCAN": 0.74}, "electron_barrier_shift_eV": {"r2SCAN": -0.04}}, {"relaxed_in": "r2SCAN", "place": "the fourth atomic layer of PdGe", "sort": "in place of Ge", "height_over_the_boundary_A": 2.8, "neighbours": "5 Pd at 2.66 to 2.99 Å and 1 Ge at 2.68 Å", "replaces_atom": 136, "moved_off_that_site_A": 0.7, "counts_as_the_interface": true, "energy_eV": {"r2SCAN": 1.0}, "electron_barrier_shift_eV": {"r2SCAN": 0.01}}, {"relaxed_in": "r2SCAN", "place": "the interior of PdGe", "sort": "in place of Ge", "height_over_the_boundary_A": 9.7, "neighbours": "6 Pd at 2.60 to 2.68 Å", "replaces_atom": 158, "counts_as_the_interface": false, "energy_eV": {"r2SCAN": 1.36, "HSE06": 1.48}}, {"relaxed_in": "r2SCAN", "place": "the interior of PdGe", "sort": "in place of Ge", "height_over_the_boundary_A": 9.8, "neighbours": "6 Pd at 2.59 to 2.70 Å", "replaces_atom": 172, "counts_as_the_interface": false, "energy_eV": {"r2SCAN": 1.42}}], "change_in_an_electrons_potential_energy": {"about": "In r²SCAN, with the dopant on that lowest site: the median over the other atoms in slices of 4 Å, against the deep atoms of Ge.", "height_over_the_boundary_A": [-30, -26, -21, -18, -15, -10, -6, -2, 2, 6, 10, 14], "eV": [0.0, 0.0, 0.0, 0.0, 0.0, 0.0, 0.0, 0.0, 0.0, -0.04, -0.05, -0.05]}, "structures": {"about": "Cartesian positions in Å, both relaxed in r²SCAN. The doped one has the lowest site at the interface, and began from PET-MAD's relaxed structure. Atoms count from 1.", "cell": [[0.0, 6.9508, 0.0], [-12.0391, 0.0, 0.0], [0.0, 0.0, 61.9986]], "boundary_z": 39.52, "held_atoms": [1, 2, 7, 8, 13, 14, 19, 20, 25, 26, 31, 32, 37, 38, 39, 40, 41, 42, 160, 161, 163, 166, 174, 175, 177, 180, 188, 189, 191, 194, 202, 203, 205, 208], "clean": ["Ge -2.014 3.483 8.041", "Ge -0.007 4.641 8.821", "Ge -0.005 4.642 11.269", "Ge -10.038 5.800 12.089", "Ge -10.036 5.800 14.545", "Ge -8.030 0.006 15.365", "Ge -4.020 0.008 8.041", "Ge -2.014 1.166 8.821", "Ge -2.012 1.167 11.270", "Ge -0.005 2.324 12.089", "Ge -0.004 2.324 14.545", "Ge -10.036 3.482 15.365", "Ge -10.040 3.483 8.041", "Ge -8.033 4.641 8.821", "Ge -8.031 4.642 11.269", "Ge -6.025 5.800 12.089", "Ge -6.023 5.800 14.545", "Ge -4.017 0.006 15.365", "Ge -0.007 0.008 8.041", "Ge -10.040 1.166 8.821", "Ge -10.038 1.167 11.269", "Ge -8.031 2.324 12.089", "Ge -8.030 2.324 14.545", "Ge -6.023 3.482 15.365", "Ge -6.027 3.483 8.041", "Ge -4.020 4.642 8.821", "Ge -4.018 4.642 11.269", "Ge -2.012 5.800 12.089", "Ge -2.010 5.800 14.545", "Ge -0.004 0.006 15.365", "Ge -8.033 0.007 8.041", "Ge -6.027 1.166 8.821", "Ge -6.025 1.167 11.269", "Ge -4.018 2.324 12.089", "Ge -4.017 2.324 14.545", "Ge -2.010 3.482 15.365", "H -2.014 3.483 6.500", "H -4.020 0.008 6.500", "H -10.039 3.483 6.500", "H -0.007 0.008 6.500", "H -6.027 3.483 6.500", "H -8.033 0.007 6.500", "Ge -8.028 0.006 17.822", "Ge -6.021 1.164 18.643", "Ge -6.020 1.164 21.101", "Ge -4.014 2.322 21.922", "Ge -4.012 2.322 24.380", "Ge -2.004 3.479 25.197", "Ge -2.002 3.479 27.654", "Ge 0.004 4.634 28.481", "Ge 0.005 4.631 30.941", "Ge -10.038 5.798 31.770", "Ge -10.035 3.482 17.822", "Ge -8.028 4.639 18.643", "Ge -8.027 4.640 21.101", "Ge -6.019 5.796 21.921", "Ge -6.018 5.796 24.379", "Ge -4.011 0.004 25.200", "Ge -4.010 0.004 27.658", "Ge -2.006 1.165 28.481", "Ge -2.007 1.168 30.941", "Ge 0.013 2.306 31.756", "Ge -4.015 0.006 17.822", "Ge -2.009 1.164 18.643", "Ge -2.007 1.164 21.101", "Ge 0.000 2.321 21.921", "Ge 0.002 2.321 24.379", "Ge -10.031 3.479 25.200", "Ge -10.029 3.479 27.658", "Ge -8.026 4.641 28.481", "Ge -8.027 4.643 30.941", "Ge -6.006 5.782 31.756", "Ge -6.022 3.482 17.823", "Ge -4.015 4.639 18.642", "Ge -4.013 4.639 21.100", "Ge -2.007 5.797 21.920", "Ge -2.005 5.797 24.378", "Ge 0.000 0.003 25.202", "Ge 0.001 0.003 27.662", "Ge -10.027 1.159 28.473", "Ge -10.024 1.157 30.930", "Ge -8.020 2.324 31.745", "Ge -0.002 0.006 17.823", "Ge -10.034 1.164 18.642", "Ge -10.033 1.164 21.100", "Ge -8.026 2.322 21.920", "Ge -8.025 2.322 24.378", "Ge -6.019 3.479 25.202", "Ge -6.019 3.478 27.662", "Ge -4.008 4.635 28.473", "Ge -4.005 4.633 30.930", "Ge -2.001 5.800 31.745", "Ge -2.008 3.482 17.822", "Ge -0.002 4.639 18.643", "Ge 0.000 4.639 21.101", "Ge -10.033 5.797 21.922", "Ge -10.032 5.797 24.380", "Ge -8.024 0.004 25.197", "Ge -8.021 0.004 27.654", "Ge -6.016 1.159 28.481", "Ge -6.014 1.156 30.941", "Ge -4.019 2.323 31.770", "Ge -10.044 5.800 34.237", "Ge -8.002 0.001 34.972", "Ge -7.972 0.006 37.406", "Ge -6.016 1.117 38.404", "Ge -12.019 2.297 34.216", "Ge -10.020 3.476 35.035", "Ge -10.028 3.510 37.502", "Ge -8.069 4.721 38.389", "Ge -5.999 5.772 34.216", "Ge -4.001 0.001 35.035", "Ge -4.008 0.034 37.502", "Ge -2.049 1.245 38.389", "Ge -8.020 2.326 34.199", "Ge -6.042 3.467 35.100", "Ge -6.059 3.470 37.604", "Ge -3.971 4.622 38.174", "Ge -2.001 5.801 34.199", "Ge -0.023 -0.009 35.100", "Ge -0.039 -0.006 37.604", "Ge -9.991 1.147 38.174", "Ge -4.024 2.325 34.237", "Ge -1.983 3.477 34.972", "Ge -1.953 3.481 37.406", "Ge 0.004 4.593 38.404", "Pd -9.516 3.121 41.665", "Pd -7.870 0.491 42.195", "Ge -11.780 4.125 40.841", "Ge -10.158 1.315 43.276", "Pd -0.222 4.978 44.608", "Ge -9.840 4.219 43.993", "Pd -6.009 5.166 41.631", "Pd -4.597 2.411 42.196", "Ge -8.404 5.219 40.841", "Ge -7.149 3.073 42.799", "Pd -9.184 6.589 44.766", "Ge -6.809 5.960 43.988", "Pd 0.010 1.691 41.631", "Pd -10.616 5.886 42.196", "Ge -2.385 1.743 40.841", "Ge -9.845 0.797 40.574", "Ge -1.129 6.548 42.799", "Pd -3.165 3.113 44.766", "Ge -0.790 2.484 43.988", "Pd -3.496 6.597 41.665", "Pd -1.851 3.966 42.195", "Ge -5.760 0.649 40.841", "Ge -3.826 4.272 40.574", "Ge -4.138 4.790 43.276", "Pd -6.241 1.503 44.608", "Ge -3.820 0.743 43.993", "Pd -9.246 3.227 47.820", "Pd -7.772 0.627 48.549", "Pd -10.771 2.369 45.487", "Ge -11.709 4.006 47.106", "Ge -8.276 1.598 46.153", "Ge -10.190 1.365 49.270", "Pd -0.208 4.934 50.957", "Pd -9.267 3.209 54.044", "Pd -7.762 0.603 54.763", "Pd -10.760 2.326 51.637", "Ge -11.702 3.952 53.309", "Ge -9.830 4.197 50.207", "Ge -8.318 1.592 52.444", "Ge -10.197 1.346 55.499", "Pd -6.258 4.959 47.825", "Pd -4.731 2.373 48.552", "Pd -7.732 4.061 45.392", "Ge -8.663 5.679 47.114", "Ge -5.317 3.310 46.161", "Ge -7.171 3.092 49.279", "Pd -9.252 6.681 50.957", "Pd -6.257 4.947 54.044", "Pd -4.752 2.340 54.763", "Pd -7.749 4.072 51.629", "Ge -8.692 5.690 53.309", "Ge -6.825 5.946 50.207", "Ge -5.311 3.329 52.445", "Ge -7.188 3.083 55.499", "Pd -0.239 1.483 47.824", "Pd -10.751 5.848 48.552", "Pd -1.713 0.586 45.392", "Ge -2.644 2.203 47.114", "Ge -11.337 6.785 46.161", "Ge -1.151 6.567 49.279", "Pd -3.232 3.205 50.957", "Pd -0.237 1.471 54.044", "Pd -10.772 5.816 54.763", "Pd -1.729 0.596 51.629", "Ge -2.673 2.215 53.309", "Ge -0.805 2.470 50.207", "Ge -11.331 6.804 52.445", "Ge -1.168 6.559 55.499", "Pd -3.227 6.702 47.820", "Pd -1.753 4.102 48.549", "Pd -4.751 5.844 45.487", "Ge -5.689 0.531 47.106", "Ge -2.257 5.074 46.153", "Ge -4.170 4.841 49.270", "Pd -6.227 1.458 50.957", "Pd -3.247 6.685 54.044", "Pd -1.742 4.078 54.763", "Pd -4.740 5.801 51.637", "Ge -5.683 0.477 53.309", "Ge -3.811 0.721 50.207", "Ge -2.298 5.068 52.444", "Ge -4.178 4.821 55.499"], "doped": ["Ge -2.014 3.483 7.945", "Ge -0.007 4.641 8.725", "Ge 0.006 4.625 11.174", "Ge -10.025 5.780 11.994", "Ge -10.015 5.766 14.451", "Ge -8.007 -0.030 15.271", "Ge -4.020 0.008 7.945", "Ge -2.014 1.166 8.725", "Ge -2.001 1.150 11.174", "Ge 0.007 2.305 11.994", "Ge 0.018 2.290 14.450", "Ge -10.013 3.445 15.271", "Ge -10.040 3.483 7.945", "Ge -8.033 4.641 8.725", "Ge -8.020 4.625 11.174", "Ge -6.012 5.780 11.994", "Ge -6.002 5.766 14.451", "Ge -3.994 -0.030 15.271", "Ge -0.007 0.008 7.945", "Ge -10.040 1.166 8.725", "Ge -10.027 1.150 11.174", "Ge -8.019 2.305 11.994", "Ge -8.008 2.290 14.450", "Ge -6.000 3.445 15.271", "Ge -6.027 3.483 7.945", "Ge -4.020 4.642 8.725", "Ge -4.007 4.625 11.174", "Ge -1.999 5.780 11.994", "Ge -1.989 5.766 14.451", "Ge 0.019 -0.030 15.272", "Ge -8.033 0.007 7.945", "Ge -6.027 1.166 8.725", "Ge -6.014 1.150 11.174", "Ge -4.006 2.305 11.994", "Ge -3.995 2.290 14.450", "Ge -1.987 3.446 15.271", "H -2.014 3.483 6.404", "H -4.020 0.008 6.404", "H -10.039 3.483 6.404", "H -0.007 0.008 6.404", "H -6.027 3.483 6.404", "H -8.033 0.007 6.404", "Ge -7.996 -0.044 17.729", "Ge -5.988 1.111 18.551", "Ge -5.977 1.097 21.010", "Ge -3.970 2.252 21.832", "Ge -3.959 2.238 24.291", "Ge -1.949 3.393 25.109", "Ge -1.938 3.377 27.567", "Ge 0.068 4.531 28.396", "Ge 0.077 4.512 30.858", "Ge -9.967 5.677 31.694", "Ge -10.003 3.431 17.729", "Ge -7.994 4.586 18.549", "Ge -7.984 4.572 21.007", "Ge -5.976 5.726 21.829", "Ge -5.965 5.711 24.287", "Ge -3.957 -0.084 25.106", "Ge -3.946 -0.100 27.564", "Ge -1.938 1.054 28.380", "Ge -1.926 1.036 30.835", "Ge 0.080 2.181 31.660", "Ge -3.983 -0.044 17.730", "Ge -1.975 1.111 18.551", "Ge -1.964 1.097 21.010", "Ge 0.045 2.252 21.831", "Ge 0.056 2.237 24.290", "Ge -9.976 3.393 25.113", "Ge -9.965 3.378 27.574", "Ge -7.960 4.541 28.396", "Ge -7.952 4.532 30.858", "Ge -5.926 5.667 31.677", "Ge -5.989 3.431 17.729", "Ge -3.981 4.586 18.550", "Ge -3.971 4.572 21.008", "Ge -1.963 5.727 21.828", "Ge -1.952 5.712 24.286", "Ge 0.057 -0.085 25.107", "Ge 0.068 -0.102 27.565", "Ge -9.964 1.054 28.384", "Ge -9.953 1.036 30.841", "Ge -7.946 2.206 31.643", "Ge 0.030 -0.044 17.730", "Ge -10.001 1.111 18.551", "Ge -9.990 1.097 21.010", "Ge -7.982 2.253 21.831", "Ge -7.971 2.239 24.290", "Ge -5.964 3.394 25.116", "Ge -5.954 3.380 27.579", "Ge -3.940 4.533 28.391", "Ge -3.925 4.516 30.850", "Ge -1.922 5.678 31.680", "Ge -1.976 3.431 17.729", "Ge 0.032 4.586 18.550", "Ge 0.043 4.572 21.009", "Ge -9.988 5.726 21.829", "Ge -9.977 5.712 24.288", "Ge -7.969 -0.082 25.106", "Ge -7.957 -0.096 27.564", "Ge -5.949 1.055 28.391", "Ge -5.935 1.039 30.851", "Ge -3.923 2.194 31.663", "Ge -9.968 5.664 34.166", "Ge -7.924 -0.119 34.877", "Ge -7.893 -0.152 37.308", "Ge -5.940 0.938 38.348", "Ge -11.949 2.155 34.116", "Ge -9.956 3.319 34.926", "Ge -9.962 3.286 37.384", "Ge -7.905 4.449 37.987", "Ge -5.909 5.645 34.140", "Ge -3.908 -0.128 34.976", "Ge -3.915 -0.116 37.459", "Ge -1.956 1.102 38.378", "Ge -7.937 2.197 34.090", "Ge -5.917 3.307 34.942", "Ge -5.873 3.236 37.409", "Ge -3.867 4.472 38.109", "Ge -1.908 5.668 34.146", "Ge 0.066 -0.132 35.053", "Ge 0.068 -0.150 37.574", "Ge -9.884 0.961 38.220", "Ge -3.903 2.178 34.121", "Ge -1.888 3.341 34.924", "Ge -1.834 3.337 37.376", "Ge 0.135 4.451 38.372", "Pd -9.471 3.096 41.645", "Pd -7.828 0.726 42.337", "Ge -11.677 4.135 40.854", "Ge -10.208 1.411 43.267", "Pd -0.284 4.998 44.645", "Ge -9.862 4.310 43.910", "Pd -6.005 5.054 41.621", "Pd -4.636 2.360 42.191", "Se -8.201 4.877 40.292", "Ge -7.153 3.114 42.906", "Pd -9.219 6.660 44.749", "Ge -6.853 5.984 43.930", "Pd -0.023 1.715 41.584", "Pd -10.863 6.029 42.312", "Ge -2.428 1.781 40.820", "Ge -9.730 0.659 40.670", "Ge -1.226 6.591 42.822", "Pd -3.198 3.135 44.749", "Ge -0.801 2.520 43.972", "Pd -3.546 6.596 41.599", "Pd -1.820 4.004 42.182", "Ge -5.825 0.570 40.836", "Ge -3.814 4.213 40.534", "Ge -4.161 4.797 43.233", "Pd -6.230 1.521 44.679", "Ge -3.849 0.740 43.977", "Pd -9.279 3.265 47.828", "Pd -7.784 0.651 48.549", "Pd -10.768 2.447 45.470", "Ge -11.744 4.047 47.097", "Ge -8.309 1.649 46.158", "Ge -10.206 1.384 49.264", "Pd -0.225 4.950 50.957", "Pd -9.267 3.209 54.044", "Pd -7.762 0.603 54.763", "Pd -10.771 2.332 51.629", "Ge -11.702 3.952 53.309", "Ge -9.848 4.218 50.209", "Ge -8.320 1.598 52.446", "Ge -10.197 1.346 55.499", "Pd -6.280 4.995 47.832", "Pd -4.751 2.391 48.563", "Pd -7.764 4.105 45.414", "Ge -8.701 5.726 47.098", "Ge -5.334 3.356 46.169", "Ge -7.190 3.112 49.273", "Pd -9.257 6.697 50.959", "Pd -6.257 4.947 54.044", "Pd -4.752 2.340 54.763", "Pd -7.759 4.075 51.629", "Ge -8.692 5.690 53.309", "Ge -6.839 5.960 50.207", "Ge -5.312 3.333 52.445", "Ge -7.187 3.083 55.499", "Pd -0.256 1.523 47.801", "Pd -10.780 5.874 48.556", "Pd -1.747 0.613 45.368", "Ge -2.671 2.235 47.104", "Ge -11.360 6.832 46.149", "Ge -1.165 6.593 49.266", "Pd -3.238 3.216 50.961", "Pd -0.237 1.471 54.044", "Pd -10.772 5.816 54.763", "Pd -1.733 0.609 51.623", "Ge -2.673 2.215 53.309", "Ge -0.813 2.483 50.199", "Ge -11.333 6.806 52.442", "Ge -1.168 6.559 55.499", "Pd -3.254 6.731 47.811", "Pd -1.770 4.122 48.560", "Pd -4.790 5.855 45.466", "Ge -5.701 0.552 47.103", "Ge -2.311 5.086 46.161", "Ge -4.185 4.857 49.272", "Pd -6.244 1.475 50.957", "Pd -3.247 6.685 54.044", "Pd -1.742 4.078 54.763", "Pd -4.749 5.811 51.632", "Ge -5.683 0.477 53.309", "Ge -3.822 0.736 50.206", "Ge -2.304 5.074 52.443", "Ge -4.178 4.821 55.499"]}, "notes_on_the_results": {"warnings": ["On some of the other sites r²SCAN's Fermi level reaches a band edge, which limits their shifts.", "In r²SCAN a site about halfway to the interior of Ge differs from the like site there by −0.12 eV, so that reference depends on its depth or its neighbours."]}, "run_times": ["r²SCAN relaxation in our DFT code, 17 runs (208 to 209 atoms): 776 to 1,569 s each on 16 vCPUs (AMD EPYC).", "search of the dopant's sites with the learned potential PET-MAD (208 atoms): 1,008 s on 16 vCPUs (AMD EPYC).", "r²SCAN relaxation in our DFT code, 16 runs (208 to 209 atoms): 397 to 1,269 s each on 32 vCPUs (AMD EPYC).", "r²SCAN single point in our DFT code, 12 runs (2 to 208 atoms): 5 to 335 s each on 16 vCPUs (AMD EPYC).", "run in our DFT code that needed a larger machine, 3 runs (208 atoms): 1,051 to 1,204 s each on 16 vCPUs (AMD EPYC).", "r²SCAN relaxation in our DFT code, 3 runs (208 atoms): 526 to 913 s each on 60 vCPUs (Intel Xeon).", "r²SCAN single point in our DFT code, 14 runs (208 atoms): 274 to 602 s each on 32 vCPUs (AMD EPYC).", "HSE06 single point in our DFT code, 10 runs (208 atoms): 276 to 552 s each on 32 vCPUs (AMD EPYC).", "r²SCAN band edges of a bulk crystal in our DFT code, 2 runs (2 atoms): 6 to 7 s each on 16 vCPUs (AMD EPYC).", "HSE06 band edges of a bulk crystal in our DFT code (2 atoms): 9 s on 16 vCPUs (AMD EPYC)."]}